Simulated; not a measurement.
{"formula": "C12H11ClN4O", "space_group": "P-1", "property": "relaxed structure and formation energy", "method": {"name": "r²SCAN+rVV10", "program": "dft", "known_error": "On molecular and organic crystals with hydrogen in our tests, none with a Hubbard U, it put 14 formation energies 0.1 eV per atom below their measured enthalpies, and made volumes 5% too small, on average. Its competing phases and elements may have used any of our builds. Put on one zero, their energies agreed within 0.13 meV per atom in nine of ten, but about one magnetic run in fifty ended in another state."}, "notes": ["The hull is built from a list of measured and predicted phases of these elements, in the same method. Most of those were relaxed by a learned potential and then loosely by DFT, which in a few left the potential's cell as it was.", "The formation energy leaves out zero-point energy, which matters with so much hydrogen, and in our tests those of compounds rich in N–H bonds lay 0.06 to 0.19 eV per atom below their measured enthalpies.", "The cohesive energy is relative to free atoms, and not to free molecules.", "An organic compound can lie far above the hull and still keep, since its bonds change only over high barriers.", "The groups are judged by their atoms' distances, and leave out bonds to metals.", "A label such as C1 counts that element's sites, in the structure's order.", "The formation energy is relative to graphite, H₂ molecules, O₂ molecules, N₂ molecules and Cl₂ molecules.", "Our list of phases has no other structure of this formula, so none was compared.", "In a crystal of molecules, the gap in r²SCAN+rVV10 was typically 35 to 45% narrower than by G₀W₀ in our tests."], "values": {"formation_energy_eV_per_atom": -0.098, "energy_above_hull_meV_per_atom": 256, "cohesive_energy_eV_per_atom": 4.98, "band_gap_eV": 2.82, "gap_is_direct": false, "least_direct_gap_eV": 2.87, "density_g_per_cm3": 1.55, "volume_Å3_per_atom": 9.7, "magnetic_order": "none", "covalent_groups_of_non_metals_per_formula_unit": {"C12H11ClN4O": 1}, "dimensions_of_bonding": 0, "is_polar": false, "nearest_neighbours_Å": {"H–N": 1.01, "C–H": 1.08, "C–O": 1.22, "C–N": 1.32, "C–C": 1.39, "C–Cl": 1.73}, "neighbours": {"C1": "3 C (1 at 1.40, 1 at 1.43 and 1 at 1.46 Å)", "C2": "2 N at 1.33 and 1.36 Å and 1 C at 1.43 Å", "C3": "1 N at 1.32 Å, 1 C at 1.40 Å (N–C–C 125°) and 1 Cl at 1.73 Å", "C4, C7, C10, C11 and C12": "1 H at 1.08 Å and 2 C at 1.39 to 1.40 Å (C–C–C 120°)", "C5": "1 H at 1.11 Å, 1 O at 1.22 Å and 1 C at 1.46 Å (O–C–C 127°)", "C6": "3 N (1 at 1.33, 1 at 1.34 and 1 at 1.36 Å)", "C8": "3 H at 1.09 Å and 1 N at 1.46 Å", "C9": "2 C at 1.40 Å and 1 N at 1.43 Å", "H1, H2, H3, H4, H5, H6, H8, H9 and H11": "1 C at 1.08 to 1.11 Å", "H7": "1 N at 1.01 Å", "H10": "1 N at 1.02 Å, facing 1 N at 2.00 Å (N–H···N 174°)", "O": "1 C at 1.22 Å", "N1 and N3": "2 C at 1.32 to 1.36 Å (116 to 117° apart)", "N2": "3 C (1 at 1.36, 1 at 1.43 and 1 at 1.46 Å)", "N4": "2 H at 1.01 and 1.02 Å (121° apart) and 1 C at 1.33 Å", "Cl": "1 C at 1.73 Å"}, "lowest_mixture_of_other_formulas": [{"formula": "C", "share_of_atoms": 0.379}, {"formula": "NH4Cl", "space_group": "P-43m", "share_of_atoms": 0.207, "formation_energy_eV_per_atom": -0.706, "structure_is_from": "the Materials Project"}, {"formula": "NH4CH2O2N", "space_group": "Ibam", "share_of_atoms": 0.19, "formation_energy_eV_per_atom": -0.731, "structure_is_from": "the Materials Project"}, {"formula": "NH3", "space_group": "P2_13", "share_of_atoms": 0.138, "formation_energy_eV_per_atom": -0.365, "structure_is_from": "the Materials Project"}, {"formula": "C3H6N6", "space_group": "P2_1/c", "share_of_atoms": 0.086, "formation_energy_eV_per_atom": -0.23}], "energy_above_that_mixture_meV_per_atom": 256}, "structure": {"cell": {"a": 6.856, "b": 7.725, "c": 10.863, "alpha": 83.12, "beta": 80.72, "gamma": 85.86}, "sites": [["C", "2i", 0.0146, 0.1885, 0.2783], ["C", "2i", 0.0541, 0.2514, 0.3903], ["C", "2i", 0.164, 0.8936, 0.7062], ["C", "2i", 0.1548, 0.5762, 0.2227], ["C", "2i", 0.1692, 0.1821, 0.1693], ["C", "2i", 0.2265, 0.864, 0.4983], ["C", "2i", 0.2249, 0.6987, 0.124], ["C", "2i", 0.2793, 0.3652, 0.5084], ["C", "2i", 0.2873, 0.467, 0.2851], ["C", "2i", 0.4277, 0.7148, 0.0887], ["C", "2i", 0.44, 0.3935, 0.8488], ["C", "2i", 0.4905, 0.4827, 0.249], ["H", "2i", -0.0031, 0.5664, 0.2526], ["H", "2i", 0.1209, 0.7823, 0.0755], ["H", "2i", 0.2093, 0.4837, 0.5455], ["H", "2i", 0.24, 0.2526, 0.5754], ["H", "2i", 0.32, 0.1914, 0.1914], ["H", "2i", 0.2823, 0.3818, 0.8781], ["H", "2i", 0.3143, 0.8471, 0.3126], ["H", "2i", 0.439, 0.3738, 0.493], ["H", "2i", 0.4069, 0.604, 0.7037], ["H", "2i", 0.4738, 0.9559, 0.3867], ["H", "2i", 0.4838, 0.8113, 0.013], ["O", "2i", 0.1466, 0.1621, 0.0631], ["N", "2i", 0.0612, 0.7811, 0.4994], ["N", "2i", 0.2162, 0.3445, 0.389], ["N", "2i", 0.2875, 0.9169, 0.6], ["N", "2i", 0.3459, 0.8948, 0.3892], ["Cl", "2i", 0.2342, 0.9847, 0.8289]], "relaxed_in": "r²SCAN+rVV10", "before_relaxation": {"source": "a measured one from the Crystallography Open Database", "space_group": "P-1", "cell": {"a": 6.994, "b": 7.954, "c": 10.751, "alpha": 81.19, "beta": 82.47, "gamma": 87.33}, "sites": [["C", "2i", 0.0149, 0.1815, 0.2815], ["C", "2i", 0.0514, 0.2463, 0.3927], ["C", "2i", 0.1581, 0.9024, 0.7048], ["C", "2i", 0.159, 0.5681, 0.2209], ["C", "2i", 0.1669, 0.1793, 0.1729], ["C", "2i", 0.2286, 0.8647, 0.4993], ["C", "2i", 0.2309, 0.69, 0.1209], ["C", "2i", 0.2634, 0.3679, 0.5161], ["C", "2i", 0.2846, 0.4588, 0.2863], ["C", "2i", 0.4286, 0.7049, 0.088], ["C", "2i", 0.446, 0.4043, 0.8462], ["C", "2i", 0.4828, 0.4724, 0.2525], ["H", "2i", 0.0237, 0.5597, 0.2445], ["H", "2i", 0.1446, 0.763, 0.075], ["H", "2i", 0.1954, 0.4711, 0.5398], ["H", "2i", 0.2259, 0.2706, 0.581], ["H", "2i", 0.2961, 0.1878, 0.1892], ["H", "2i", 0.3106, 0.3945, 0.8689], ["H", "2i", 0.3277, 0.8449, 0.327], ["H", "2i", 0.4029, 0.3825, 0.5093], ["H", "2i", 0.4308, 0.6025, 0.7032], ["H", "2i", 0.4553, 0.9401, 0.3924], ["H", "2i", 0.478, 0.7895, 0.0207], ["O", "2i", 0.1434, 0.1678, 0.0652], ["N", "2i", 0.066, 0.7815, 0.4985], ["N", "2i", 0.2121, 0.3373, 0.3933], ["N", "2i", 0.2836, 0.9247, 0.6004], ["N", "2i", 0.3498, 0.889, 0.3918], ["Cl", "2i", 0.2223, 0.9983, 0.8266]]}}, "measured": ["Measured at 120 K: a = 6.994 Å, b = 7.954 Å, c = 10.751 Å, α = 81.19°, β = 82.47° and γ = 87.33° (Cobo et al., Acta Crystallographica B, 2008; COD 2104195). The relaxed volume is 3.9% smaller. In the measured cell, the relaxed fractional coordinates put every atom but H within 0.14 Å of its measured place, and every H within 0.30 Å. A measured place of H is often rough, above all where it was found with X-rays, which hardly see H and put it too near the atom that it is bonded to."], "notes_on_the_results": {"notes": ["DFT reaches this structure both by itself and after a learned potential has taken the relaxation's first steps. No distortion of lower symmetry was looked for, except any that an order of spins or orbitals brings, so the crystal may be unstable against one.", "The strongest bonds, judged by their lengths, form separate C₁₂H₁₁ON₄Cl groups, and the shortest contact between those is H–N at 2.00 Å. Between atoms other than H it is O–Cl at 2.99 Å.", "No moments survive from a start with parallel spins.", "The band gap is indirect, from Γ to the zone-boundary point k = (0.5, 0.5, 0.5). The least direct gap lies at the zone-boundary point k = (0, 0, 0.5). Here k is in the reciprocal axes of the conventional cell."]}, "run_times": {"relaxation_and_ground_state": ["The learned potential PET-MAD, first guess at the structure, which DFT may not use (58 atoms): 29 s on 4 vCPUs (Intel Xeon).", "r²SCAN+rVV10 single point, 2 runs (58 atoms, 18 k-points, spin-polarised): 8 to 10 s each on 16 vCPUs (AMD EPYC).", "r²SCAN+rVV10 relaxation, 3 runs (58 atoms): from 18 s (84 k-points, 2 steps) to 30 s (18 k-points, 17 steps) on 16 vCPUs (AMD EPYC), summing to 67 s.", "r²SCAN+rVV10 single point with band energies, 2 runs (58 atoms, 18 k-points): 9 s (bands at 37 k-points) and 13 s (bands at 73 k-points) on 16 vCPUs (AMD EPYC).", "Together these used 30 vCPU-minutes."]}}